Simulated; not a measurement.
{"formula": "Bi6TeO12", "space_group": "R-3", "property": "point defect", "of": {"defect": "Bi vacancy"}, "method": {"name": "r²SCAN+rVV10 supercell at one k-point, searched from several starting structures in PBEsol, corrected for its size, and set against HSE06's band edges", "program": "VASP 6.6.1, with our DFT code for the band edges and the permittivity, and pydefect 0.10.1 for the correction", "known_error": "This sort of defect wasn't checked systematically, but donors' levels deeper than 0.1 eV were 0.4 eV from measured ones on average, and anion vacancies' 0.6 eV; formation energies were 0.5 eV off for Schottky and Frenkel pairs, nearly all in halides, and a like calculation of neutral oxygen vacancies was 0.8 eV off."}, "notes": ["Charges from +3 to −3 were calculated, in a supercell of 76 atoms whose images lie 10.4 Å apart. There, at one mean-value k-point, away from Γ, VASP relaxed 57 defect structures with PBEsol, and then, with r²SCAN+rVV10, the best at each charge that the defect held. A relaxation stops, often at its first step in the second functional, once it is predicted to gain under 4 meV more in the first or 8 meV in the second, and that gain is counted. One that runs out of steps may have up to 50 meV left. The size correction (after Kumagai and Oba) uses a static permittivity of 21 to 40 by axis.", "Only the nearest neighbours are listed, so longer bonds may be left out. In such a compound of Bi, HSE06's gap may be too wide as well as too narrow, and the levels' depths err with it. The edges' error also passes into the formation energies of charged states, and of those with a shallow or localised carrier.", "The remaining notes are on the crystal's structure and ground state.", "Without spin–orbit coupling, a wide gap in r²SCAN+rVV10 of an oxide of Bi is typically within about 10% of the measured edge of absorption.", "With spin–orbit coupling a gap in r²SCAN+rVV10 is usually too narrow, so it needn't be nearer the real one than the gap without."], "caution": "Some of these results are doubtful; see the notes after them.", "structure": {"cell": {"a": 10.41, "c": 9.317}, "sites": [["Bi", "18f", 0.0465, 0.2393, 0.6558], ["Te", "3a", 0, 0, 0], ["O", "18f", 0.0428, 0.172, 0.8845], ["O", "18f", 0.039, 0.2019, 0.3902]], "relaxed_in": "r²SCAN+rVV10", "starting_structure": "a calculated one from the Open Quantum Materials Database"}, "values": {"host_band_gap_eV": 3.52, "stable_charges": null, "transition_levels": [{"charges": "-2/-3", "above_valence_band_eV": null, "below_conduction_band_eV": null}], "formation_energy_with_fermi_level_at_valence_band_top_eV": {"+3": 2.63, "+2": 2.71, "+1": 3.25, "-2": null, "-3": 7.43}, "formation_energy_with_fermi_level_in_mid_gap_eV": 2.15, "growth_for_these_energies": {"favours_the_defect": "most", "chemical_potentials_from_elements_at_0_K_eV": {"Bi": -1.72}, "in_equilibrium_with": ["the phases into which the crystal would decompose, in its place", "O₂ gas at 1000 K and 1 bar", "solid Bi₂O₃ from the Materials Project"]}, "opposite_growth": {"chemical_potentials_from_elements_at_0_K_eV": {"Bi": -0.75}, "in_equilibrium_with": ["the phases into which the crystal would decompose, in its place", "solid Bi₂O₃ from the Materials Project", "solid Bi₆Te₂O₁₅", "solid Bi₂O₂(TeO₃) from the Materials Project"], "adds_to_formation_energy_eV": 0.96}}, "ground_state": {"method": "r²SCAN+rVV10", "program": "our DFT code", "energy_above_hull_meV_per_atom": 17, "magnetic_order": "none"}, "notes_on_the_results": {"notes": ["Aligned by the mean electrostatic potential, HSE06's valence-band top lies 0.46 eV below r²SCAN+rVV10's, and its conduction-band bottom 0.27 eV above r²SCAN+rVV10's, whose gap is 2.79 eV with the supercell's settings. These values leave out spin–orbit coupling, which narrows the ground state's gap by 0.23 eV. Unless it is said below, a deep level stays put while those edges move, so its depth changes by that edge's shift.", "The level (−2/−3) isn't settled: at a charge of −2, the search for a trapped hole found only one that has at most a quarter of its orbital on any one atom, and whose depth this method can't give. Such a carrier can still be a small polaron that one atom shares with its neighbours. By r²SCAN or r²SCAN+rVV10, with the self-interaction taken out, most that we examined had over two thirds of their orbital on seven atoms. Whatever that state's energy, the charges −1 and −3 cross 0.96 eV above the valence-band top and 2.56 eV below the conduction-band bottom.", "At a charge of −3, its 4 nearest O (at first 2.17 to 2.50 Å away) move about 0.25 Å outwards. At a charge of +1, one O atom nearby moves 2.0 Å, and then has 2 O at 1.40 to 1.45 Å. At a charge of +2, with one unpaired electron and 50% of the atoms' spin on two O, one O atom nearby moves 2.1 Å, into the empty site, and then has 2 O at 1.35 to 1.43 Å. At a charge of +3, one O atom nearby moves 2.2 Å, into the empty site, and then has 2 O at 1.40 to 1.47 Å, while 2 other O atoms move 1.5 to 2.0 Å, and 4 atoms have between them formed 3 O–O bonds of 1.40 to 1.48 Å.", "At a charge of −1 it or the atoms near it can rearrange, but the best such structure that was found misses being stable by 0.16 eV where it comes nearest: one O atom nearby moves 1.6 Å, and then has 1 O at 1.43 Å.", "These energies put the crystal 17 meV per atom above its competing phases of other formulas, which is within the functional's error, so it is taken as level with them, which narrows the chemical potentials' range or fixes them.", "The following capture's numbers are only for information, and aren't settled, since the energy of one of its two charges isn't. At a charge of +1 the defect can capture an electron from the conduction-band bottom, which frees 2.15 eV. Its luminescence isn't settled, since with the atoms held the charge of 0 didn't stay on the defect, so these numbers are only for information. The atoms then rearrange, by 17.0 amu^½ Å in mass-weighted distance, and give 1.96 eV to phonons, so the emission peaks at 0.19 eV. Of that relaxation, 0.16 eV is the correction for the cell's size, mostly for the ions' polarisation beyond it. The motion and its forces are only those within the cell. An atom moves by 1.5 Å or more, so that distance is too long if a like site lies nearer. By the forces that set off that motion, the phonons' mean energy is 18 meV, and so the Huang–Rhys factor is 106. That makes the band 0.45 eV wide at half its height in the cold, and 0.77 eV at 300 K. The two states' parabolas cross 0.00 eV up, which is the classical barrier to capture without light. Any error in HSE06's gap passes into these energies. This capture is at the level (+1/0), 1.38 eV above the valence-band top and 2.15 eV below the conduction-band bottom. That isn't among the levels above, since the state at a charge of 0 misses being stable by 0.33 eV where it comes nearest. In that state, with one unpaired electron and 87% of the atoms' spin on two O, one O atom nearby moves 1.1 Å, and then has 1 O at 1.35 Å, while one other O atom moves 0.7 Å away from the site.", "At a charge of +3 at least one starting structure didn't settle, or rearranged the whole cell, and is left out. At a charge of −1 or above, the vacancy's holes can bond the anions around it in many ways. So further starting structures brought those anions together, or moved one towards the empty site. The most promising new structures, if any, were also relaxed in r²SCAN+rVV10, and count where it finds them clearly lower. A still lower one isn't ruled out.", "These further numbers aren't settled. A state at a charge of −2 isn't counted, since a carrier might trap itself more deeply. If it is counted, then by r²SCAN+rVV10's own states, at +3, +2, +1, 0, −1, −2 and −3, the metastable (−2/−3) lies 0.41 eV above the valence-band top, and (+1/−3) lies 1.04 eV above the valence-band top. A carrier in a wide orbital is counted from its band edge there, and moves with it from r²SCAN to HSE06. The energy of a hole in a wide orbital depends on the cell. At its one k-point, the perfect crystal's highest filled level lies 0.03 eV below the valence-band top. At a charge of −2 the search for a trapped hole found one that is bound by 1.01 eV, but only 25% of it lies on its leading atom. The distortion that traps the hole costs 0.78 eV, so that its light would peak at 1.73 eV.", "With the Fermi level at the conduction-band bottom, Te on Bi's site and a distant vacancy of Te together cost 2.2 eV less, so there this vacancy may turn into such a pair. Whether a charge more positive than −2 is stable isn't known, since that turns on an energy that this method can't give.", "These numbers aren't settled, and are only for information. The charges that came out stable are +3, +2, +1 and −3. With the Fermi level at the valence-band top, the formation energy came out at 4.63 eV at a charge of 0, 5.51 eV at −1 and 7.20 eV or less at −2. A bound isn't a run's energy, but that of the next charge with a weakly bound carrier added. Counted from the valence-band top, the runs put the level (+3/+2) at 0.08 eV, the level (+2/+1) at 0.54 eV and the level (+1/−3) at 1.04 eV.", "O₂ is taken as no richer than at 1000 K and 1 bar, and all else is at 0 K. With the Fermi level less than 1.05 eV below the conduction-band bottom its energy is below zero, so it would form until it had pushed the Fermi level back."]}, "run_times": {"this_property": ["Our DFT code, r²SCAN single point (19 atoms, 54 k-points): 9 s on 4 vCPUs (AMD EPYC).", "Our DFT code, r²SCAN single point (19 atoms, 144 k-points): 9 s on 16 vCPUs (AMD EPYC).", "Our DFT code, r²SCAN single point with band energies, 3 runs (19 atoms, 54 k-points): from 9 s (bands at 48 k-points) to 12 s (bands at 68 k-points) on 16 vCPUs (AMD EPYC), summing to 30 s.", "Our DFT code, r²SCAN single point with band energies (19 atoms, 80 k-points, bands at 4 k-points): 12 s on 4 vCPUs (AMD EPYC).", "Our DFT code, HSE06 single point with band energies (19 atoms, 54 k-points, bands at 3 k-points): 1.8 min on 16 vCPUs (AMD EPYC).", "Our DFT code, r²SCAN DFPT Γ-point phonons, permittivity and Born charges with their ground state (19 atoms, 54 k-points, further k-points of its own for the field's response): 49 s on 16 vCPUs (AMD EPYC).", "pydefect, finite-size charge corrections, 75 runs: 2 to 6 s each on 4 vCPUs, summing to 3.5 min.", "Its runs, timed or not, include those on the perfect crystal, and any on an element, but not those behind its hull of competing phases."]}}